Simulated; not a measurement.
{"formula": "BaLa2In2O7", "space_group": "P4_2/mnm", "property": "point defect", "of": {"defect": "Y on Ba's site"}, "method": {"name": "r²SCAN supercell at one k-point, searched from several starting structures in PBEsol, relaxed in VASP, given its energies by single points in our DFT code, corrected for its size, and set against HSE06's band edges", "program": "VASP 6.6.1 for the supercells' structures, with our DFT code for their energies, our DFT code for the band edges and the permittivity, and pydefect 0.10.1 for the correction", "known_error": "Twenty donors' levels were 0.15 eV from measured ones on average, but the seven deeper than 0.1 eV were 0.4 off and the worst 1.4; formation energies were 0.5 eV off for Schottky and Frenkel pairs, nearly all in halides, and a like calculation of neutral oxygen vacancies was 0.8 eV off. All those tests but the oxygen vacancies' had VASP's energies for the supercells, and not our DFT code's. The cells weren't relaxed again in our DFT code, which would usually change the energies only slightly."}, "notes": ["Charges from +1 to −1 were calculated, in a supercell of 96 atoms whose images lie 8.4 Å apart. There, at one mean-value k-point, away from Γ, VASP relaxed twelve defect structures with PBEsol, and then, with r²SCAN, the best at each charge that the defect held. A relaxation stops, often at its first step in the second functional, once it is predicted to gain under 4 meV more in the first or 8 meV in the second, and that gain is counted. One that runs out of steps may have up to 50 meV left. The size correction (after Kumagai and Oba) uses a static permittivity of 22.", "This Y has its usual valence at a charge of +1, so at −1 the last electrons may be trapped on the host's atoms beside it. Only the nearest neighbours are listed, so longer bonds may be left out. Where Y has a partly filled d shell, its levels are less sure, since r²SCAN misplaces such a shell. HSE06 often makes so wide a gap too narrow, by a few tenths of an eV or, in the widest, by over 2 eV, so levels may lie further from one edge or both than is given, and one just inside the true gap may be missed. The edges' error also passes into the formation energies of charged states, and of those with a shallow or localised carrier.", "The remaining notes are on the crystal's structure and ground state.", "The gap in r²SCAN is typically 20 to 30% too narrow, by our tests."], "caution": "Some of these results are doubtful; see the notes after them.", "values": {"host_band_gap_eV": 4.08, "stable_charges": [1, -1], "transition_levels": [{"charges": "+1/-1", "above_valence_band_eV": 3.83, "below_conduction_band_eV": 0.25}], "formation_energy_with_fermi_level_at_valence_band_top_eV": {"+1": -1.03, "-1": 6.62}, "formation_energy_with_fermi_level_in_mid_gap_eV": 1.01, "growth_for_these_energies": {"favours_the_defect": "most", "chemical_potentials_from_elements_at_0_K_eV": {"Y": -4.89, "Ba": -2.64}, "in_equilibrium_with": ["elemental In", "solid LaInO₃ from the Materials Project", "solid La₂O₃ from the Materials Project", "solid Y₂O₃ from the Materials Project"]}}, "structure": {"cell": {"a": 5.942, "c": 20.798}, "sites": [["Ba", "4f", 0.2421, 0.2421, 0], ["La", "8j", 0.2257, 0.2257, 0.1846], ["In", "8j", 0.2424, 0.2424, 0.3989], ["O", "4e", 0, 0, 0.0914], ["O", "4e", 0, 0, 0.3679], ["O", "4g", 0.2969, 0.7031, 0], ["O", "8h", 0, 0.5, 0.1131], ["O", "8j", 0.3136, 0.3136, 0.29]], "relaxed_in": "r²SCAN", "starting_structure": "a measured one from the Crystallography Open Database"}, "ground_state": {"method": "r²SCAN", "program": "our DFT code", "energy_above_hull_meV_per_atom": 0, "magnetic_order": "none"}, "notes_on_the_results": {"notes": ["Aligned by the mean electrostatic potential, HSE06's valence-band top lies 0.65 eV below r²SCAN's, and its conduction-band bottom 0.17 eV above r²SCAN's, whose gap is 3.27 eV with the supercell's settings. Unless it is said below, a deep level stays put while those edges move, so its depth changes by that edge's shift.", "The formation energies and levels are from single points in our DFT code with r²SCAN, at the same k-point, on the structures that VASP relaxed: the perfect cell's and the defect's at charges of +1, 0 and −1, and also as the trapped electron distorts it. The elements' energies are our DFT code's too, as the chemical potentials are. The structures, the spins and the orbitals that decide which states count are VASP's. So are r²SCAN's own gap and band edges above.", "The level (+1/−1) takes more than one electron at once (negative U), and there the charge 0 lies 0.15 eV higher with its electron self-trapped (and its self-interaction taken out).", "At a charge of +1, it has 8 O at 2.26 to 3.30 Å, where Ba had 10 O at 2.76 to 3.22 Å (of which 2 O are now 3.57 Å away). At a charge of −1, it has 7 O at 2.09 to 2.65 Å, where Ba had 10 O at 2.76 to 3.22 Å (of which 3 O are now 3.80 to 3.87 Å away), and lies 0.7 Å off the site, and one O atom has moved 1.7 Å towards the defect's site.", "These further numbers aren't settled. The distortion that traps the electron costs 1.48 eV, so that its light would peak at 2.51 eV.", "With the Fermi level at the valence-band top, the formation energy is 2.95 eV at a charge of 0. By these runs that charge is never stable.", "O₂ is taken as no richer than at 1000 K and 1 bar, and all else is at 0 K. With the Fermi level less than 1.03 eV above the valence-band top its energy is below zero, so it would form until it had pushed the Fermi level back."]}, "run_times": {"this_property": ["Our DFT code, r²SCAN single point (48 atoms, 16 k-points): 24 s on 4 vCPUs (AMD EPYC).", "Our DFT code, HSE06 single point with band energies (48 atoms, 16 k-points, bands at 1 k-point): 5.1 min on 32 vCPUs (AMD EPYC).", "Our DFT code, r²SCAN single point with band energies (48 atoms, 36 k-points, bands at 4 k-points): 16 s on 16 vCPUs (AMD EPYC).", "Our DFT code, r²SCAN DFPT Γ-point phonons, permittivity and Born charges with their ground state (48 atoms, 16 k-points, further k-points of its own for the field's response): 3.8 min on 16 vCPUs (AMD EPYC).", "pydefect, finite-size charge corrections, 16 runs: 2 to 5 s each on 4 vCPUs, summing to 41 s.", "Our DFT code, r²SCAN single point, 5 runs (96 atoms, 1 k-point): from 78 s (charged cell) to 2.4 min (spin-polarised) on 4 vCPUs (Intel Xeon), summing to 9.3 min.", "Our DFT code, r²SCAN single point with band energies (48 atoms, 36 k-points, bands at 12 k-points): 3.8 min on 4 vCPUs (Intel Xeon).", "Its runs, timed or not, include those on the perfect crystal, and any on an element, but not those behind its hull of competing phases."]}}